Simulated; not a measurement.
{"formula": "UCo2Ge2", "space_group": "C2/m", "property": "Bader charges", "method": {"name": "r²SCAN, with Bader's analysis of the density", "program": "our DFT code", "known_error": "In our tests on over 100 crystals, our DFT code's and VASP's mean charges of an element differed by 0.01 e in the median, and by about 0.3 e at most, in perchlorates, where our DFT code's match a calculation with all the electrons."}, "notes": ["Sites are numbered by element in the order of the structure's list, and are given only where an element's atoms differ by 0.05 e or more.", "A Bader charge is not an oxidation state: in a salt it's usually smaller, and in an alloy it also counts how the atoms share the space.", "Our own script averages the atoms' charges, and gives any maximum of the density on a bond between two like atoms of a non-metal or metalloid to those atoms.", "Electrons between the atoms, as in an electride, count as an atom's unless the density has a maximum there.", "The values leave out spin–orbit coupling.", "The remaining notes are on the crystal's structure and ground state.", "r²SCAN puts the magnetic metals Cr, Fe and Co too low in energy beside many of their compounds, so one that has been made can seem unstable, most of all where that element is among its competing phases.", "A partly filled 5f shell has several states in r²SCAN, and a calculation can end in one that is up to 0.1 eV per atom above the lowest, with another gap and another ranking of the magnetic orders. In our tests, r²SCAN's volumes for metals with moments on uranium ran from 4% too small to 7% too large. An order of the 5f electrons can distort a crystal far more here than it really does: in our tests it strained a cubic one by 3.5%.", "DFT can miss strong correlation in the 5f bands of uranium, so the real states at the Fermi level may be quite different.", "r²SCAN can give a metal moments that are too large, or that the real one lacks, and can choose the wrong order."], "caution": "The crystal's structure or ground state is in some doubt; see the notes after the results.", "structure": {"cell": {"a": 5.707, "b": 5.959, "c": 9.235, "beta": 91.13}, "sites": [["U", "4i", 0.2447, 0, 0.758], ["Co", "4g", 0, 0.2566, 0], ["Co", "4i", 0.2186, 0, 0.3787], ["Ge", "4h", 0, 0.269, 0.5], ["Ge", "4i", 0.2476, 0, 0.1305]], "relaxed_in": "r²SCAN", "starting_structure": "a calculated one from the Materials Project"}, "values": {"mean_charges_e": {"U": 1.56, "Co": -0.41, "Ge": -0.36}, "charges_of_unlike_sites_e": {"Co1": -0.34, "Co2": -0.49, "Ge1": -0.25, "Ge2": -0.48}, "mean_basin_volumes_Å3": {"U": 20.1, "Co": 13.3, "Ge": 15.9}}, "ground_state": {"method": "r²SCAN", "program": "our DFT code", "energy_above_hull_meV_per_atom": 64, "magnetic_order": "antiferromagnetic"}, "notes_on_the_results": {"notes": ["The remaining notes are on the crystal's structure and ground state.", "The crystal's relaxation began in space group P4/nmm with 10 atoms in the primitive cell, and didn't keep that symmetry.", "The crystal lies 64 meV per atom above another structure of this formula, a measured one (COD 1540087) in space group I4/mmm.", "The ground state's moments on uranium are the spins alone, without the orbital moments that spin–orbit coupling brings. The real moments on uranium, and their order, may be quite different, and in many such metals they vanish.", "Against the structure on which the magnetic orders were first compared, the lowest one's relaxation strains the crystal by up to 2.6% and shifts atoms by up to 0.19 Å."]}, "run_times": {"this_property": ["Our DFT code, r²SCAN single point with Bader charges (20 atoms, 288 k-points, spin-polarised): 3.5 min on 16 vCPUs (AMD EPYC)."]}}